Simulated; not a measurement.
{"formula": "BaAg2GeSe4", "space_group": "I222", "property": "point defect", "of": {"defect": "interstitial H"}, "method": {"name": "HSE06 supercell at one k-point, with the atoms held where r²SCAN+rVV10 left them after a search in PBEsol, and corrected for its size", "program": "VASP 6.6.1, with our DFT code for the band gap and the permittivities, and pydefect 0.10.1 for the correction", "known_error": "Hydrogen's levels were 0.09 eV from measured ones on average in eight semiconductors."}, "notes": ["Charges from +1 to −1 were calculated, in a supercell of 48 atoms whose images lie 11.0 Å apart. There, at one mean-value k-point, away from Γ, VASP relaxed eleven defect structures with PBEsol, and then, with r²SCAN+rVV10, the best at each charge that the defect held. A relaxation stops, often at its first step in the second functional, once it is predicted to gain under 4 meV more in the first or 8 meV in the second, and that gain is counted. One that runs out of steps may have up to 50 meV left. The size correction (after Kumagai and Oba) uses a static permittivity of 10.3 to 14.1 by axis, from our DFT code's perturbation theory with r²SCAN. That functional gives this crystal a direct gap of only 0.42 eV, so the permittivity is a rough one, from a coarse k-mesh that avoids the points of high symmetry.", "Only its likeliest places were calculated, so a lower one may have been missed. Only the nearest neighbours are listed, so longer bonds may be left out.", "The remaining notes are on the crystal's structure and ground state.", "r²SCAN+rVV10 puts Cu's and Ag's filled d levels too high, so such a compound's gap is typically 0.6 to 1.1 eV too narrow, and can close."], "caution": "Some of these results are doubtful; see the notes after them.", "structure": {"cell": {"a": 7.05, "b": 7.276, "c": 8.221}, "sites": [["Ag", "4i", 0, 0, 0.3148], ["Ba", "2b", 0.5, 0, 0], ["Ge", "2d", 0, 0.5, 0], ["Se", "8k", 0.1927, 0.3081, 0.8377]], "relaxed_in": "r²SCAN+rVV10", "starting_structure": "a measured one from the Crystallography Open Database"}, "values": {"host_band_gap_eV": 0.92, "stable_charges": [1, -1], "further_charges_may_be_stable": true, "transition_levels": [{"charges": "+1/-1", "above_valence_band_eV": 0.13, "below_conduction_band_eV": 0.8}]}, "ground_state": {"method": "r²SCAN+rVV10", "program": "our DFT code", "energy_above_hull_meV_per_atom": 0, "magnetic_order": "none"}, "notes_on_the_results": {"notes": ["VASP then ran HSE06 on three of the defect's structures and on the perfect cell, with the atoms held. Those are the states that were stable in r²SCAN or might become so, and the hybrid hasn't tested any other charge. The valence-band top is the perfect cell's highest level, moved by r²SCAN's step from its k-point to the true top, and the gap of 0.9 eV is HSE06's by our DFT code.", "As the Fermi level rises through the gap, the defect's charge goes from +1 to −1. (+1/−1) lies 0.13 eV above the valence-band top and 0.80 eV below the conduction-band bottom. It takes more than one electron at once, but there the charge 0 lies 0.09 eV higher by a hydrogen-like estimate, so near that a negative U isn't shown.", "Counting from the valence-band top, the study from r²SCAN+rVV10's energies, in the same gap, has (+1/0) at 0.00 eV; (0/−1) shallow, about 0.036 eV from the valence-band top by a hydrogen-like model.", "At a charge of +1, it has 1 Se at 1.52 Å. At a charge of −1, it has 2 Ag at 1.80 Å and 1 Ba at 2.61 Å, and 2 Ag atoms have moved 0.9 to 1.1 Å towards it.", "In HSE06 some of the charge is in a band at a charge of 0, so that state is left out.", "A charge of 0 came out stable in r²SCAN, and here its energy is only an estimate, so the level that skips it may be false."]}, "run_times": {"this_property": ["Our DFT code, r²SCAN single point, 2 runs (8 atoms): 8 s (4×4×4 k-mesh) and 15 s (192 k-points) on 4 vCPUs (AMD EPYC).", "Our DFT code, r²SCAN single point with band energies, 3 runs (8 atoms): from 12 s (108 k-points, bands at 4 k-points) to 30 s (108 k-points, bands at 95 k-points) on 4 vCPUs (AMD EPYC), summing to 55 s.", "Our DFT code, HSE06 single point with band energies (8 atoms, 4×4×4 k-mesh, bands at 1 k-point): 70 s on 16 vCPUs (AMD EPYC).", "Our DFT code, HSE06 single point (8 atoms, 4×4×4 k-mesh): 31 s on 16 vCPUs (AMD EPYC).", "Our DFT code, r²SCAN DFPT permittivity and Born charges with their ground state (8 atoms, 45 k-points): 7.3 min on 4 vCPUs (AMD EPYC).", "Our DFT code, r²SCAN DFPT Γ-point phonons with their ground state (8 atoms, 45 k-points): 8.6 min on 16 vCPUs (AMD EPYC).", "pydefect, finite-size charge corrections, 13 runs: 2 to 3 s each on 4 vCPUs, summing to 27 s.", "Its runs, timed or not, include those on the perfect crystal, and the semilocal search for the defect's structures."]}}